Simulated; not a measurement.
{"formula": "Ba2Nb2O7", "space_group": "C2/m", "property": "phonon spectrum", "method": {"name": "harmonic phonons by finite displacements in r²SCAN", "program": "The DFT code for the forces and phonopy 4.13 for the interpolation, with our own scripts for the force constants and sums", "known_error": "In our tests of r²SCAN on insulators without moments, the highest optical frequency at Γ, without any longitudinal shift, was typically 1.3% from the measured one (91 crystals) and the entropy at 298 K 1.2% (62), with nine in ten within about 6 and 4%, but one soft polar mode was 30% too low."}, "notes": ["The force constants are from frozen waves at 6 distinct wavevectors, on a superlattice that is at least 10 Å across.", "The LO–TO splitting is from Born charges and ε∞ found by perturbation theory with r²SCAN.", "The optical frequencies at Γ are without the shift of the longitudinal modes.", "The sums over the modes are given whether or not the crystal survives to each temperature, and leave out anharmonicity and thermal expansion.", "An instability between the calculated wavevectors could be missed, as could a weak one to a uniform strain.", "The Debye temperature is that of a Debye spectrum with the same mean frequency, and can lie far from the usual one, which rests on the sound waves.", "Wavevectors q are in the reciprocal axes of the conventional cell. After ≡ comes the shortest equivalent one.", "The remaining notes are on the crystal's structure and ground state.", "In a wide-gap oxide of Ti, V, Nb, Ta, Mo or W, the gap in r²SCAN is typically 0 to 15% below the measured edge of absorption, by our tests."], "caution": "Some of these results are doubtful; see the notes after them.", "structure": {"cell": {"a": 8, "b": 10.5, "c": 5.454, "beta": 101.44}, "sites": [["Ba", "4g", 0, 0.3024, 0], ["Nb", "4i", 0.2239, 0, 0.4161], ["O", "2c", 0, 0, 0.5], ["O", "4i", 0.3845, 0, 0.7057], ["O", "8j", 0.2411, 0.1432, 0.2315]], "relaxed_in": "r²SCAN", "starting_structure": "a calculated one from the Alexandria database"}, "values": {"has_imaginary_modes": false, "highest_frequency_cm-1": 904, "optical_frequencies_at_gamma_cm-1": [56, 87, 89, 90, 97, 121, 121, 134, 138, 146, 181, 182, 209, 249, 258, 266, 277, 310, 311, 323, 324, 380, 387, 699, 723, 726, 737, 746, 856, 890], "highest_longitudinal_frequency_at_gamma_cm-1": 904, "frequencies_at_zone_boundary_cm-1": {"q = (1, 0, 1/2) ≡ (0, 1, 1/2)": [17, 47, 55, 62, 64, 88, 88, 88, 108, 110, 146, 149, 150, 168, 186, 212, 242, 254, 274, 276, 309, 312, 344, 353, 362, 389, 708, 736, 737, 761, 792, 854, 893], "q = (1/2, 1/2, 0)": [26, 47, 52, 69, 70, 94, 98, 99, 113, 116, 132, 145, 166, 177, 187, 200, 249, 265, 284, 297, 301, 317, 324, 344, 344, 384, 712, 727, 738, 776, 809, 857, 900], "q = (1/2, 1/2, 1/2)": [29, 49, 58, 62, 78, 80, 97, 100, 124, 126, 128, 138, 156, 170, 173, 210, 254, 266, 283, 284, 308, 315, 335, 345, 362, 362, 716, 734, 735, 758, 808, 856, 895], "q = (1, 0, 0) ≡ (0, 1, 0)": [39, 70, 73, 75, 82, 83, 95, 108, 117, 130, 138, 153, 158, 164, 203, 208, 258, 264, 270, 291, 307, 314, 315, 324, 338, 398, 705, 720, 734, 765, 830, 857, 892], "q = (0, 0, 1/2)": [41, 61, 65, 71, 73, 84, 109, 117, 123, 130, 135, 136, 139, 178, 181, 213, 244, 249, 282, 310, 312, 313, 329, 335, 339, 383, 702, 731, 734, 737, 852, 854, 892]}, "dispersion_cm-1": {"(ζ, 0, 0)": {"ζ = 0": [0, 0, 0, 56, 87, 90, 94, 97, 121, 125, 138, 142, 146, 181, 182, 209, 249, 266, 268, 283, 310, 311, 324, 357, 380, 387, 719, 723, 737, 746, 828, 856, 902], "ζ = 1/2*": [47, 47, 52, 57, 73, 94, 95, 104, 106, 114, 135, 139, 163, 174, 196, 200, 250, 268, 283, 297, 306, 312, 322, 339, 363, 379, 719, 723, 736, 785, 800, 858, 900], "ζ = 1": [39, 70, 73, 75, 82, 83, 95, 108, 117, 130, 138, 153, 158, 164, 203, 208, 258, 264, 270, 291, 307, 314, 315, 324, 338, 398, 705, 720, 734, 765, 830, 857, 892]}, "(0, ζ, 0)": {"ζ = 0": [0, 0, 0, 56, 87, 89, 90, 108, 121, 121, 134, 139, 146, 182, 209, 210, 249, 258, 266, 277, 311, 320, 323, 324, 380, 388, 699, 726, 737, 746, 841, 856, 890], "ζ = 1/2*": [15, 45, 51, 67, 86, 86, 95, 110, 121, 127, 137, 139, 154, 176, 204, 209, 255, 258, 266, 285, 306, 319, 320, 322, 358, 395, 698, 727, 740, 750, 836, 857, 892], "ζ = 1": [39, 70, 73, 75, 82, 83, 95, 108, 117, 130, 138, 153, 158, 164, 203, 208, 258, 264, 270, 291, 307, 314, 315, 324, 338, 398, 705, 720, 734, 765, 830, 857, 892]}, "(0, 0, ζ)": {"ζ = 0": [0, 0, 0, 56, 87, 89, 90, 97, 121, 124, 138, 146, 179, 181, 182, 209, 249, 259, 266, 278, 310, 311, 323, 324, 380, 387, 701, 723, 737, 746, 852, 856, 892], "ζ = 1/4*": [32, 40, 54, 61, 73, 88, 100, 109, 117, 121, 138, 143, 165, 179, 184, 210, 245, 257, 278, 283, 312, 312, 322, 326, 373, 382, 701, 726, 736, 743, 852, 855, 892], "ζ = 1/2": [41, 61, 65, 71, 73, 84, 109, 117, 123, 130, 135, 136, 139, 178, 181, 213, 244, 249, 282, 310, 312, 313, 329, 335, 339, 383, 702, 731, 734, 737, 852, 854, 892]}}, "density_of_states": {"bin_width_cm-1": 50, "percent_of_modes": [5, 17, 15, 9, 4, 11, 12, 6, 0, 0, 0, 0, 0, 0, 10, 3, 3, 6, 0]}, "mean_frequency_cm-1": 315, "mean_frequency_by_element_cm-1": {"Ba": 99, "Nb": 271, "O": 390}, "debye_temperature_of_the_mean_frequency_K": 605, "widest_gap_cm-1": 300, "branch_groups": [{"branches": 16, "range_cm-1": [0, 215], "kinetic_energy_percent": {"O": 41, "Ba": 37, "Nb": 22}}, {"branches": 10, "range_cm-1": [242, 398], "kinetic_energy_percent": {"O": 84, "Nb": 15}}, {"branches": 6, "range_cm-1": [698, 864], "kinetic_energy_percent": {"O": 82, "Nb": 18}}, {"branches": 1, "range_cm-1": [890, 904], "kinetic_energy_percent": {"O": 99}}], "zero_point_energy_meV_per_atom": 58.7, "vibrational_free_energy_meV_per_atom": {"50 K": 58, "100 K": 54, "200 K": 39, "298 K": 15, "600 K": -95, "1000 K": -297}, "vibrational_entropy_J_per_K_mol_atoms": {"50 K": 3.8, "100 K": 9.7, "200 K": 19.6, "298 K": 27.0, "600 K": 42.2, "1000 K": 54.3}, "isochoric_heat_capacity_J_per_K_mol_atoms": {"50 K": 6.0, "100 K": 11.4, "200 K": 17.0, "298 K": 19.8, "600 K": 23.2, "1000 K": 24.3}, "isochoric_specific_heat_at_298_K_J_per_g_K": 0.381, "mean_on_site_force_constant_N_per_m": {"Ba": 101, "Nb": 735, "O": 211}, "rms_displacement_along_one_axis_at_298_K_Å": null, "rms_displacement_along_one_axis_at_0_K_Å": null, "rms_displacement_by_axis_at_298_K_Å": null}, "ground_state": {"method": "r²SCAN", "program": "dft", "energy_above_hull_meV_per_atom": 105, "magnetic_order": "none"}, "notes_on_the_results": {"notes": ["No mode is imaginary at the wavevectors that were calculated. Between them the interpolation dips to 15i cm⁻¹ in a few modes, which is probably its own error. Calculated directly at q = (1/8, 3/8, 1/8), where it gave 13i, the lowest mode is 18 cm⁻¹.", "The zone's boundary is listed only where a wave doubles the cell. The softest mode there has 54% of its kinetic energy on Ba, 30% on Nb and 17% on O.", "The displacements are unsettled and may be far off, and the sums at 50 to 200 K are less sure than the rest, since they rest on the longest waves, which the interpolation makes too soft.", "The dispersion's lines are in the reciprocal axes of the conventional cell, and run from Γ up to the wave that doubles the primitive cell. A point with * is interpolated, which is least sure for the lowest branches, and can make a real mode imaginary. At ζ = 0 the longitudinal modes have their shift for that direction. Here the interpolation may well make the lowest modes too soft.", "The remaining notes are on the crystal's structure and ground state.", "Another structure of this formula, one built by analogy with a form of Sr₂Nb₂O₇, in space group Cmc2_1, lies 95 meV per atom below the crystal."]}, "run_times": {"this_property": ["r²SCAN single point, 24 runs (11 atoms): from 10 s to 17 s (both of those: 64 k-points) on 4 vCPUs (AMD EPYC), summing to 6.0 min.", "r²SCAN single point, 84 runs: from 8 s (22 atoms, 32 k-points) to 79 s (88 atoms, 9 k-points) on 16 vCPUs, summing to 30 min.", "r²SCAN DFPT permittivity and Born charges with their ground state (11 atoms, 48 k-points, further k-points of its own for the field's response): 14 s on 16 vCPUs (AMD EPYC).", "phonopy, phonon spectrum and thermal properties from given force constants (11 atoms): 9 s on 4 vCPUs (Intel Xeon).", "phonopy, phonon density of states from given force constants (11 atoms): 4 s on 4 vCPUs (Intel Xeon).", "phonopy, phonon dispersion from given force constants (11 atoms): 2 s on 4 vCPUs (Intel Xeon).", "Together these used 8.5 vCPU-hours."]}}